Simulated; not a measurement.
{"material": "amorphous SiO₂/largely crystalline HfO₂ with an oxide layer of 50% Dy and 50% Ra, at 3.6×10¹⁴ cations/cm²", "family": "thinner and thicker dipole layers between amorphous silica and largely crystalline hafnia", "design": {"dopant": "Ra", "codopant": "Dy", "share": 50, "cations": 4}, "added_cations_1e14_per_cm2": {"Dy": 1.81, "Ra": 1.81}, "method": "Learned potentials made this structure. NEP89 quenched the two films, and PET-MAD relaxed them, and then, with every mass set to 25 u, melted the middle of the stack at 5000 K, held it at 3200 K for 4.5 ps, cooled it to 1400 K in 9 ps and then to 100 K, and relaxed it. r²SCAN in our DFT code at 500 eV (PAW, Γ point, dipole correction) then relaxed it for up to 12 steps, towards 0.12 eV/Å. Atoms tagged 0 stayed where the potentials put them, and those tagged 2 moved as one body. The undoped stacks' and crystalline oxides' values were calculated beforehand in our DFT code, with the same PAW files. A threshold shift is the vacuum step of a blank, which is the same stack with a layer of HfO₂, less this stack's. The learned potential is poor for open 4f shells, so it melted Y in place of Dy, and only the DFT relaxation tells the two apart. There Dy is trivalent, with its 4f electrons held in the core, so their levels are left out of the gap. The blank's layer has as many cations as this one. What HSE06 adds to the blank is taken from a blank with eight. No cell was tested for whether bonds still join the silica to the hafnia.", "check_against_measurements": "At this dose the method failed its check. With La, Al and Y, mean shifts from the blank were 0.165 V off, where predicting no shift gives 0.166, though the three came out in the measured order. From the stack with no layer, which wasn't the check's zero, they were 0.05 V off. The measured values were interpolated or scaled from other doses, and the other elements and quantities are unchecked at this one. Measured with Dy alone, in other stacks: about −0.25 V from a 1 nm cap, of which an unknown share reached the interface (Van Elshocht et al., Journal of Vacuum Science and Technology B 27, 209, 2009). No measured shift was compared for Ra.", "limits": "There is no silicon channel, gate metal or fixed charge, and the layer was put at the interface by hand. The potentials have no explicit long-range electrostatics. PET-MAD's energies favour large dipoles more than r²SCAN's do, so it probably exaggerates differences between layers. The slab's free faces can set its gap. The melt's height is fixed by an assumed volume for each oxide, which the added thickness mostly repeats.", "note": "This is one small glass. Its step scatters from glass to glass by 0.6 to 1.2 V, depending on the layer, so only the mean of many is a prediction. A state's shares are as our DFT code divides it among the atoms, and another division would give other shares.", "caution": "Some of these results are doubtful; see the notes after them.", "zero_of_the_shifts": "The blank only adds HfO₂ to HfO₂, which should shift nothing, yet its vacuum step lies 0.21 ± 0.05 V from that of the stack with no layer, for an unknown cause. So the zero of these shifts is unsure by about that much, and those from the blank were mostly more negative than the measured ones.", "threshold_shift_of_all_cells_V": {"mean": -0.518, "standard_error": 0.079, "cells": 128, "mean_from_the_stack_with_no_layer": -0.305}, "r2SCAN": {"vacuum_step_hafnia_less_silica_eV": -0.95, "slab_gap_eV": 4.13, "highest_filled_state_shares": {"O": 0.96, "Si": 0.0, "Hf": 0.04, "Ra": 0.0, "Dy": 0.0}, "lowest_empty_state_shares": {"O": 0.47, "Si": 0.01, "Hf": 0.45, "Ra": 0.02, "Dy": 0.04}, "threshold_shift_V": -0.424, "largest_force_left_eV_per_angstrom": 0.103, "dopants": {"Dy": {"effective_coordination_number": 5.05, "oxygen_bond_angstrom": 2.273, "share_of_its_oxygens_on_Si": 0.33, "share_of_its_oxygens_on_Hf": 0.89}, "Ra": {"effective_coordination_number": 7.15, "oxygen_bond_angstrom": 2.789, "share_of_its_oxygens_on_Si": 0.0, "share_of_its_oxygens_on_Hf": 1.0}}, "Si_O_Si_bridges": 43, "oxygens_on_one_Si": 10, "O_O_bonds": 0}, "structure_from_the_learned_potentials": {"cell_angstrom": [10.5, 10.5, 28.0], "elements": "O O O O Si O Si O O O O O Si O O Si Si Si O Si Si O O O Si O Si O O Si O O O Si O O O O O Si Si O O Si O O O O O Si Si O O O O O O Si Si O Si O O O Si Si O O Si O O Si O Hf Hf O O O O O O O O O O O O Hf O O Hf Hf O O O Hf Hf O O Hf O Hf Hf O Hf Hf Hf Hf O O Hf O Hf O O O O O O O O O O Hf O O O O Hf Hf Hf Hf O O O O Hf O Hf O O Hf O O Ra O O O Dy Ra O O Dy", "tags": "010011110010000101000110111100010010000011101100100010111111000110101101212112222211122112221222111211121121112222121111211121222112122222212111111111111", "positions_angstrom": [[7.958, 3.794, 7.581], [5.898, 8.462, 10.02], [5.118, 6.359, 5.281], [9.864, 5.05, 6.03], [2.877, 9.741, 9.462], [0.61, 2.886, 9.481], [3.788, 4.718, 10.813], [5.63, 8.067, 14.035], [9.252, 0.925, 7.732], [0.346, 1.408, 5.599], [4.947, 3.904, 11.635], [6.62, 9.999, 7.595], [1.799, 3.466, 8.543], [5.679, 4.941, 7.369], [5.818, 0.955, 5.422], [2.005, 4.673, 13.486], [1.825, 1.175, 6.277], [6.07, 6.86, 10.219], [1.164, 7.209, 6.488], [4.845, 2.131, 5.972], [5.746, 4.946, 5.737], [6.369, 3.472, 9.61], [6.973, 9.813, 12.243], [1.703, 10.051, 6.282], [1.005, 1.47, 10.174], [4.645, 6.03, 10.219], [8.225, 5.895, 11.745], [9.195, 6.706, 10.667], [5.318, 7.782, 7.61], [0.31, 5.913, 7.062], [3.46, 8.271, 5.936], [2.645, 5.004, 11.998], [8.858, 8.914, 8.761], [5.643, 9.071, 8.544], [2.644, 8.959, 10.891], [2.117, 8.838, 8.361], [7.311, 4.863, 5.272], [4.976, 3.59, 5.22], [1.847, 2.175, 7.565], [2.095, 8.552, 6.762], [8.793, 7.263, 9.153], [10.387, 0.31, 9.978], [7.864, 0.484, 10.068], [9.296, 1.217, 6.102], [4.312, 9.906, 12.574], [3.063, 3.958, 9.53], [4.357, 10.012, 8.862], [9.771, 6.56, 8.087], [7.267, 6.608, 9.087], [6.4, 3.652, 8.053], [5.002, 7.804, 6.01], [8.697, 2.614, 5.526], [6.773, 6.647, 11.672], [8.28, 0.032, 5.553], [2.359, 0.746, 9.668], [6.022, 0.15, 14.398], [2.516, 8.386, 13.704], [9.062, 0.014, 9.073], [5.737, 9.506, 13.261], [1.592, 10.444, 12.963], [6.719, 10.214, 5.957], [3.318, 1.574, 5.699], [5.481, 2.404, 7.482], [6.626, 1.948, 11.812], [7.64, 0.688, 11.669], [8.514, 4.124, 6.084], [1.332, 2.02, 11.636], [6.064, 8.851, 5.333], [6.446, 3.423, 11.204], [8.953, 5.903, 13.168], [1.253, 4.799, 7.794], [2.775, 9.403, 12.44], [6.295, 2.509, 20.956], [6.512, 9.485, 18.559], [7.76, 2.507, 22.349], [5.816, 8.924, 16.782], [3.14, 4.105, 14.502], [1.042, 6.009, 20.959], [1.042, 9.514, 20.956], [1.045, 2.512, 20.966], [9.018, 9.522, 20.758], [3.806, 7.763, 22.715], [2.732, 4.608, 18.709], [2.735, 6.938, 17.644], [3.13, 1.058, 15.177], [6.612, 4.255, 22.778], [3.769, 9.524, 20.759], [0.207, 1.745, 13.16], [0.006, 4.268, 19.055], [3.804, 4.261, 22.725], [5.182, 7.758, 21.249], [7.765, 6.006, 22.347], [1.328, 2.975, 16.934], [1.367, 7.762, 22.768], [9.02, 2.51, 20.766], [5.176, 0.76, 21.248], [4.44, 5.996, 18.443], [8.95, 4.32, 15.897], [3.411, 9.295, 16.028], [10.426, 0.762, 21.25], [8.998, 7.355, 15.396], [5.041, 0.259, 15.995], [1.746, 9.998, 14.995], [6.618, 7.757, 22.774], [1.236, 5.938, 18.635], [3.094, 2.796, 16.026], [7.765, 9.511, 22.345], [1.814, 2.677, 18.854], [6.629, 0.718, 17.247], [0.592, 9.068, 16.392], [2.514, 6.009, 22.345], [6.292, 9.509, 20.959], [2.513, 2.511, 22.353], [9.052, 4.261, 22.722], [7.583, 3.226, 18.113], [1.36, 0.759, 22.777], [0.609, 3.773, 13.598], [0.627, 1.03, 19.023], [0.267, 7.706, 19.05], [5.366, 0.593, 19.214], [9.052, 0.759, 22.723], [3.421, 1.872, 18.015], [5.281, 7.778, 19.106], [9.659, 7.941, 17.279], [6.609, 0.76, 22.774], [0.358, 0.987, 14.983], [3.802, 0.762, 22.721], [1.364, 4.263, 22.78], [10.43, 7.762, 21.246], [5.725, 2.415, 18.253], [8.781, 4.754, 17.824], [10.428, 4.259, 21.254], [8.401, 9.303, 17.967], [9.019, 6.012, 20.762], [9.056, 7.763, 22.715], [3.772, 6.007, 20.762], [2.513, 9.514, 22.343], [3.769, 2.514, 20.767], [5.177, 4.256, 21.253], [5.012, 6.099, 16.505], [6.293, 6.005, 20.963], [9.967, 5.658, 14.824], [0.079, 6.0, 17.004], [5.103, 2.485, 16.319], [2.443, 9.618, 18.563], [8.987, 1.101, 12.493], [1.476, 6.008, 14.335], [7.952, 6.524, 17.678], [6.77, 7.254, 15.765], [9.294, 1.312, 17.079], [5.28, 4.272, 19.054], [7.765, 4.324, 11.553], [3.342, 7.153, 15.391]]}, "structure_after_r2SCAN": {"cell_angstrom": [10.5, 10.5, 28.0], "elements": "O O O O Si O Si O O O O O Si O O Si Si Si O Si Si O O O Si O Si O O Si O O O Si O O O O O Si Si O O Si O O O O O Si Si O O O O O O Si Si O Si O O O Si Si O O Si O O Si O Hf Hf O O O O O O O O O O O O Hf O O Hf Hf O O O Hf Hf O O Hf O Hf Hf O Hf Hf Hf Hf O O Hf O Hf O O O O O O O O O O Hf O O O O Hf Hf Hf Hf O O O O Hf O Hf O O Hf O O Ra O O O Dy Ra O O Dy", "tags": "010011110010000101000110111100010010000011101100100010111111000110101101212112222211122112221222111211121121112222121111211121222112122222212111111111111", "positions_angstrom": [[7.958, 3.794, 7.581], [5.945, 8.486, 10.013], [5.118, 6.359, 5.281], [9.864, 5.05, 6.03], [2.88, 9.754, 9.457], [0.581, 2.877, 9.436], [3.846, 4.746, 10.766], [5.758, 8.229, 14.088], [9.252, 0.925, 7.732], [0.346, 1.408, 5.599], [4.992, 3.924, 11.601], [6.62, 9.999, 7.595], [1.799, 3.466, 8.543], [5.679, 4.941, 7.369], [5.818, 0.955, 5.422], [2.192, 4.866, 13.459], [1.825, 1.175, 6.277], [6.118, 6.885, 10.22], [1.164, 7.209, 6.488], [4.845, 2.131, 5.972], [5.746, 4.946, 5.737], [6.427, 3.484, 9.611], [7.17, 9.871, 12.27], [1.703, 10.051, 6.282], [1.018, 1.476, 10.143], [4.711, 6.042, 10.165], [8.264, 5.967, 11.793], [9.222, 6.752, 10.682], [5.318, 7.782, 7.61], [0.31, 5.913, 7.062], [3.46, 8.271, 5.936], [2.745, 5.134, 11.932], [8.858, 8.914, 8.761], [5.643, 9.071, 8.544], [2.69, 9.016, 10.908], [2.117, 8.838, 8.361], [7.311, 4.863, 5.272], [4.976, 3.59, 5.22], [1.847, 2.175, 7.565], [2.095, 8.552, 6.762], [8.815, 7.272, 9.164], [10.441, 0.277, 9.953], [7.942, 0.547, 10.082], [9.296, 1.217, 6.102], [4.496, 9.975, 12.457], [3.076, 3.961, 9.513], [4.357, 10.012, 8.862], [9.771, 6.56, 8.087], [7.299, 6.609, 9.089], [6.4, 3.652, 8.053], [5.002, 7.804, 6.01], [8.697, 2.614, 5.526], [6.801, 6.706, 11.686], [8.28, 0.032, 5.553], [2.376, 0.766, 9.629], [6.129, 0.346, 14.304], [2.722, 8.584, 13.738], [9.092, 0.012, 9.075], [5.882, 9.629, 13.243], [1.825, 10.644, 12.953], [6.719, 10.214, 5.957], [3.318, 1.574, 5.699], [5.481, 2.404, 7.482], [6.732, 2.002, 11.833], [7.785, 0.773, 11.691], [8.514, 4.124, 6.084], [1.395, 2.104, 11.557], [6.064, 8.851, 5.333], [6.508, 3.464, 11.209], [8.994, 6.035, 13.216], [1.253, 4.799, 7.794], [2.931, 9.534, 12.424], [6.75, 2.845, 20.962], [6.867, 9.797, 18.524], [8.214, 2.842, 22.355], [6.173, 9.198, 16.748], [3.387, 4.353, 14.432], [1.497, 6.345, 20.965], [1.497, 9.849, 20.962], [1.5, 2.848, 20.972], [9.472, 9.858, 20.764], [4.261, 8.099, 22.721], [3.105, 4.923, 18.805], [3.104, 7.192, 17.602], [3.405, 1.322, 15.204], [7.067, 4.59, 22.784], [4.224, 9.859, 20.766], [0.365, 1.925, 13.151], [0.382, 4.583, 19.05], [4.259, 4.597, 22.732], [5.637, 8.093, 21.256], [8.219, 6.342, 22.354], [1.722, 3.302, 16.949], [1.822, 8.098, 22.774], [9.475, 2.846, 20.773], [5.631, 1.095, 21.254], [4.804, 6.284, 18.469], [9.284, 4.575, 15.904], [3.736, 9.54, 16.001], [10.881, 1.098, 21.257], [9.314, 7.652, 15.384], [5.323, 0.517, 15.985], [2.044, 10.257, 14.995], [7.072, 8.093, 22.78], [1.592, 6.229, 18.593], [3.452, 3.083, 15.986], [8.219, 9.847, 22.351], [2.232, 2.97, 18.855], [6.96, 0.994, 17.172], [0.898, 9.386, 16.413], [2.969, 6.345, 22.351], [6.746, 9.844, 20.966], [2.968, 2.846, 22.359], [9.507, 4.597, 22.728], [7.968, 3.488, 18.105], [1.815, 1.095, 22.783], [0.83, 3.933, 13.558], [1.06, 1.343, 19.066], [0.649, 7.992, 19.033], [5.82, 0.94, 19.218], [9.506, 1.094, 22.729], [3.823, 2.163, 17.994], [5.67, 8.083, 19.099], [10.003, 8.22, 17.285], [7.064, 1.095, 22.78], [0.644, 1.225, 14.958], [4.257, 1.098, 22.728], [1.818, 4.599, 22.786], [10.884, 8.098, 21.252], [6.102, 2.713, 18.184], [9.152, 5.02, 17.826], [10.883, 4.594, 21.26], [8.749, 9.569, 17.985], [9.474, 6.348, 20.768], [9.511, 8.099, 22.721], [4.226, 6.343, 20.768], [2.968, 9.85, 22.349], [4.224, 2.85, 20.774], [5.631, 4.591, 21.259], [5.365, 6.341, 16.516], [6.748, 6.341, 20.969], [10.197, 5.935, 14.802], [0.421, 6.286, 16.966], [5.447, 2.784, 16.256], [2.82, 9.847, 18.575], [9.145, 1.226, 12.473], [1.684, 6.213, 14.274], [8.296, 6.775, 17.663], [7.08, 7.492, 15.777], [9.689, 1.557, 17.116], [5.692, 4.583, 19.032], [7.801, 4.399, 11.578], [3.71, 7.413, 15.376]]}, "notes_on_the_results": {"known_limit": "Where our DFT code holds a lanthanide's 4f shell in the core, it uses pslibrary's PAW files with an added f projector. That projector was set by agreement with VASP, so a repeat in VASP isn't wholly independent. "}, "run_times": ["melt and quench of 2 cells with the learned potential PET-MAD, 64 runs (153 atoms): 2,595 to 5,361 s each on 4 vCPUs (AMD EPYC, Intel Xeon).", "r²SCAN relaxation in our DFT code, 128 runs (153 atoms): 208 to 2,687 s each on 16 vCPUs (AMD EPYC, Intel Xeon).", "HSE06 single point in our DFT code, 4 runs (153 atoms): 413 to 945 s each on 16 vCPUs (AMD EPYC, Intel Xeon)."]}